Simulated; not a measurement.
{"formula": "SnVO2", "space_group": "C2/m", "property": "lattice thermal conductivity", "of": {"temperature_K": 300}, "method": {"name": "the phonons' Boltzmann equation with three-phonon, four-phonon and isotope scattering but none by electrons or spins, and wave-like tunnelling between branches, on forces from r²SCAN+U", "program": "The DFT code, phono3py 4.13 and FourPhonon 1.3, with our own scripts for the force constants", "known_error": "Our test against measurement left out runs that failed such a check."}, "notes": ["Those differ slightly, which adds to the error of any difference between the runs, and can by itself fail a check.", "The crystal is taken as perfectly ordered, and any mixing of its elements on one kind of site, as in a solid solution, would usually lower the conductivity, and greatly if their masses differ widely.", "The supercells' electrons are smeared by 0.2 eV, which weakens any anomaly that comes from the Fermi surface.", "Wavevectors q are in the reciprocal axes of the conventional cell.", "The values leave out spin–orbit coupling.", "The remaining notes are on the crystal's structure and ground state.", "r²SCAN+U can choose the wrong magnetic order, or give one to a crystal that really has none.", "With a U, an order of the d orbitals can distort a crystal far more than it really does."], "caution": "Some of these results are doubtful; see the notes after them.", "values": {"conductivity_W_per_m_K": null}, "structure": {"cell": {"a": 5.449, "b": 3.032, "c": 6.816, "beta": 104.53}, "sites": [["Sn", "2a", 0, 0, 0], ["V", "2d", 0, 0.5, 0.5], ["O", "4i", 0.1125, 0, 0.347]], "relaxed_in": "r²SCAN+U (U = 1 eV on V)", "starting_structure": "a calculated one from the Alexandria database"}, "ground_state": {"method": "r²SCAN+U", "program": "dft", "energy_above_hull_meV_per_atom": 111, "magnetic_order": "antiferromagnetic", "kind_of_order_is_decided_in_this_method": false}, "notes_on_the_results": {"notes": ["The conductivity isn't settled, since the fitted force constants miss the harmonic forces by 7.5%, where the limit is 5%. That is a failure of the fit, which in a magnet or a metal can come of the electrons changing their state as the atoms move.", "The fitted force constants miss the cubic forces by 30.7%, where the limit is 25%. That is a failure of the fit, which in a magnet or a metal can come of the electrons changing their state as the atoms move. The solution itself came to 6.41 W/(m K), as a mean over directions. That and the figures below may be far off, and count as no values. The force constants were fitted to the forces in 140 randomly displaced supercells, without the long-range forces of Born charges, which need a gap.", "By direction, the solution came to 7.35 W/(m K) along a, 7.53 along b and 4.69 along c, and its principal values are 4.31, 7.39 and 7.53. The lowest lies 6° from the normal to a and b.", "The forces are those of the antiferromagnetic state that was calculated, at 0 K. Heat that the spins carry is left out, and so is their scattering of phonons. That scattering would lower the lattice's part, above all where the spins are disordered. In r²SCAN+U the crystal has no gap, or one of under 0.1 eV. Heat that electrons carry, which is most of a good metal's, is left out, and so is their scattering of phonons. In our test, InAs, InSb and black phosphorus, whose calculated gaps are under 0.1 eV, came within 13% of their measured conductivities. Cu, TiC and θ-TaN came within 15% of the lattice's part in published calculations that have that scattering, but W was 4 times as high. Al was about 2 to 3.5 times as high as published even without it. TiN, HfN, TaC and NbC, which were checked for their high values, were 4 to 9 times as high as published lattice parts.", "The heat capacity is 2.54 MJ/(m³ K). In displacements as large as classical thermal motion's, the cubic forces are 20% of the harmonic ones. The strongest bonds set that figure, which says little of a loosely held atom. Over all the modes, most of which carry little heat, the phonons' widths are on average 5.8% of their frequencies. Four-phonon collisions make 16% of the scattering of those that carry the heat.", "Half of the heat is carried by phonons below 79 cm⁻¹, and nine tenths below 249, in a spectrum that reaches 552. Half is carried by free paths of over 11 nm, in modes that hold 2.9% of the heat capacity. Half is carried by phonons that are faster than 3.4 km/s, and half by those that live longer than 3.0 ps. These medians follow whichever modes still carry the heat, so more scattering can raise them.", "By frequency, in steps of 50 cm⁻¹ from zero, the shares of the heat are 32, 27, 13, 8, 10, 3, 2 and 3%, with 3% above 400. By branch, counted from the lowest at each wavevector, the first 6 carry 16, 25, 20, 11, 12 and 8%, and the other 6 together 7%.", "These are the 8 modes with the largest shares of the heat on this mesh of 3,762 wavevectors, each with its number of equivalent wavevectors, its frequency, speed and lifetime, and their joint share: branch 3 at q = (0, 0, 1/9), ×2, 41 cm⁻¹, 7.1 km/s, 30 ps, 1.8%; branch 3 at q = (0, 1/19, 1/9), ×4, 45 cm⁻¹, 5.8 km/s, 21 ps, 1.5%; branch 3 at q = (1/11, 0, −1/9), ×2, 37 cm⁻¹, 5.0 km/s, 47 ps, 1.4%; branch 2 at q = (0, 0, 1/9), ×2, 13 cm⁻¹, 2.2 km/s, 240 ps, 1.4%; branch 1 at q = (1/11, 0, 0), ×2, 15 cm⁻¹, 4.2 km/s, 64 ps, 1.4%; branch 3 at q = (1/11, 0, 0), ×2, 32 cm⁻¹, 5.4 km/s, 32 ps, 1.1%; branch 3 at q = (0, 1/19, 0), ×2, 33 cm⁻¹, 5.0 km/s, 30 ps, 1.0%; branch 2 at q = (0, 1/19, 1/9), ×4, 33 cm⁻¹, 4.0 km/s, 28 ps, 0.9%. The modes nearest Γ also stand for the longer waves that the mesh misses, so their shares, and those of the lowest frequencies, depend on the mesh. The four-phonon rates are sampled at random, so the lifetime and share of a mode that is scattered mostly that way can be far off.", "It would be 24% higher without four-phonon scattering, 1% higher with one isotope of each element, and 2% lower by relaxation times, which treat every collision as resisting the flow. Tunnelling between modes gives 4% of it, or 0.27 W/(m K), which is left out of the shares of the heat above. Our own correction for the longest sound waves, which phono3py's mesh samples poorly, gives 8% of the conductivity. In grains of 100 nm, whose walls scatter every phonon, it is 4.97 W/(m K), or 78% as much. Of the heat in those grains, tunnelling aside, half is carried below 103 cm⁻¹ and nine tenths below 285, and the lowest three branches carry 52%. With the bulk crystal's tunnelling, the conductivity within such a grain is 5.92 W/(m K) along a, 6.39 along b and 2.89 along c. Tunnelling isn't calculated again for the mean values without four-phonon scattering, with one isotope of each element and in grains, but is held at 0.27 W/(m K).", "By the fitted force constants, the lowest optical mode at Γ is 61 cm⁻¹, moving the atoms mostly along a, with 41% of its kinetic energy on Sn, 38% on V and 21% on O; and the lowest mode of the waves that double the cell, at q = (0, 0, 1/2), is 38 cm⁻¹, moving the atoms mostly along a, with 100% of its kinetic energy on Sn. Under 40 cm⁻¹ the fit can be off by tens of cm⁻¹, and can hide a weak instability.", "At 300 K its phonons are strongly damped. Heat then also shifts their frequencies, which is left out, and can change the value by a third or more.", "A separate calculation of its harmonic spectrum, by frozen waves, found no imaginary mode at its own wavevectors.", "The remaining notes are on the crystal's structure and ground state.", "The crystal's relaxation began in space group R-3m with 4 atoms in the primitive cell, and didn't keep that symmetry.", "The magnetic order is undecided, since the lowest states are too close to rank with confidence.", "The crystal comes out as a metal with its U, which suits insulators: a U favours moments, and an order of charges or orbitals that would open a gap can be missed."]}, "run_times": {"this_property": ["Drawing of randomly displaced supercells: 1 s on 4 vCPUs (Intel Xeon).", "r²SCAN+U single point, 143 runs (spin-polarised): from 46 s (24 atoms, 48 k-points) to 29 min (40 atoms, 100 k-points) on 16 vCPUs, summing to 16 h.", "r²SCAN+U single point, with its SCF unconverged (40 atoms, 96 k-points, spin-polarised): 30 min on 16 vCPUs (AMD EPYC).", "r²SCAN+U single point (40 atoms, 96 k-points, spin-polarised): 44 min on 32 vCPUs (Intel Xeon).", "phono3py and FourPhonon, phonon Boltzmann transport with three-phonon scattering and randomly sampled four-phonon processes, after a fit of force constants to given forces (4 atoms, 3,762 three-phonon q-points): 7.1 min on 16 vCPUs (AMD EPYC).", "Together these used 291 vCPU-hours."]}}